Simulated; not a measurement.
{"formula": "ZnS", "space_group": "P6_3mc", "property": "point defect", "of": {"defect": "Cl on S's site", "site": ["S", "2b", "1/3", "2/3", 0.4375]}, "method": {"name": "HSE06 supercell at one k-point, with the atoms relaxed from where r²SCAN left them after a search in PBEsol, and corrected for its size, with r²SCAN's changes of energy in a larger supercell of 112 atoms", "program": "VASP 6.6.1, with our DFT code for the band gap and the permittivities, and pydefect 0.10.1 for the correction", "known_error": "Twenty donors' levels were 0.13 eV from measured ones on average, but the eight deeper than 0.1 eV were 0.3 off and the worst 1.2; those tests had no larger supercell and no relaxation in the hybrid."}, "notes": ["Only the nearest neighbours are listed, so longer bonds may be left out. An element's sites are numbered in the order in which the structure lists them.", "The remaining notes are on the crystal's structure and ground state.", "The gap in r²SCAN is typically 20 to 30% too narrow, by our tests."], "caution": "Some of these results are doubtful; see the notes after them.", "values": {"host_band_gap_eV": 3.4, "stable_charges": [1, 0, -1], "transition_levels": [{"charges": "+1/0", "above_valence_band_eV": 3.37, "below_conduction_band_eV": 0.04, "kind": "shallow donor"}, {"charges": "0/-1", "above_valence_band_eV": 3.39, "below_conduction_band_eV": 0.02}]}, "measured": ["Measured on ZnS (phase not stated): defect level below the conduction band 100 meV (for Cl, donor, anion site).", "Measured on ZnS (phase not stated): defect level below the conduction band 0.1 eV (for Cl, donor, Cl on S site)."], "structure": {"cell": {"a": 3.809, "c": 12.466}, "sites": [["Zn", "2a", 0, 0, 0], ["Zn", "2b", "1/3", "2/3", 0.2499], ["S", "2a", 0, 0, 0.1871], ["S", "2b", "1/3", "2/3", 0.4375]], "relaxed_in": "r²SCAN", "starting_structure": "a measured one from the Crystallography Open Database"}, "ground_state": {"method": "r²SCAN", "program": "our DFT code", "energy_above_hull_meV_per_atom": 0, "magnetic_order": "none"}, "notes_on_the_results": {"notes": ["Charges from +1 to −1 were calculated, in a supercell of 56 atoms whose images lie 10.1 Å apart. There, at one mean-value k-point, away from Γ, VASP relaxed 22 defect structures with PBEsol, and then, with r²SCAN, the best at each charge that the defect held. A relaxation stops, often at its first step in the second functional, once it is predicted to gain under 4 meV more in the first or 8 meV in the second, and that gain is counted. One that runs out of steps may have up to 50 meV left. The size correction (after Kumagai and Oba) uses a static permittivity of 8.4 to 8.6 by axis. Each of two sites of S had its own search through the charges. The numbers here are for the site S2, on which the defect costs least in r²SCAN, to within 0.05 eV, at a charge of −1.", "VASP then relaxed the perfect cell and two of the defect's structures in HSE06, on the same lattice. The perfect cell's atoms moved by up to 0.01 Å, which gained 0.00 eV, and the defect's structures were given the same moves beforehand. The valence-band top is the perfect cell's highest level, moved by r²SCAN's step from its k-point to the true top, and the gap of 3.4 eV is HSE06's by our DFT code.", "With r²SCAN, VASP also relaxed the states that are stable or nearly so in a larger supercell, of 112 atoms whose images lie 13.2 Å apart, and corrected them likewise. That changed their energies by −0.01 eV at +1 and +0.03 eV at −1. HSE06 wasn't run in that cell, and its energies at those charges are given the same changes.", "As the Fermi level rises through the gap, the defect's charge goes from +1 to 0, then −1. (+1/0) is shallow: no deeper state of its electron was found, and a hydrogen-like model with a calculated band mass of 0.2 free-electron masses binds it by roughly 0.039 eV. (0/−1) lies 3.39 eV above the valence-band top and 0.02 eV below the conduction-band bottom.", "Counting from the valence-band top, the study from r²SCAN's energies, in the same gap, has (+1/−1) at 3.28 eV.", "At a charge of +1, it has 4 Zn at 2.54 to 2.59 Å, where S had 4 Zn at 2.33 Å. At a charge of −1, it has 3 Zn at 2.33 to 2.55 Å, where S had 4 Zn at 2.33 Å (of which 1 Zn is now 3.27 Å away), and lies 1.0 Å off the site, and one Zn atom has moved 1.2 Å off its site.", "The defect's own relaxation in HSE06 gained 0.00 eV at +1 and 0.03 eV at −1.", "The levels on the other site are only for information, and are from r²SCAN's energies in the first supercell, counted from HSE06's valence-band top. On S1 it costs 0.02 eV more in mid-gap, and has (+1/−1) at 3.27 eV.", "A shallow level's depth isn't the hybrid's own, since the model takes its mass and permittivity from the study in r²SCAN. The level (0/−1) lies so near the conduction-band bottom that the charge −1 may not be stable. HSE06 often makes so wide a gap too narrow, by a few tenths of an eV or, in the widest, by over 2 eV, so levels may lie further from one edge or both than is given, and one just inside the true gap may be missed.", "Another form of this crystal is 1 meV per atom lower, so this one may be unstable to a distortion that this supercell can't hold."]}, "run_times": {"this_property": ["Our DFT code, r²SCAN single point (8 atoms, 72 k-points): 7 s on 4 vCPUs (AMD EPYC).", "Our DFT code, HSE06 single point (8 atoms, 72 k-points): 16 s on 16 vCPUs (AMD EPYC).", "Our DFT code, r²SCAN single point with band energies (8 atoms, 192 k-points, bands at 4 k-points): 6 s on 4 vCPUs (AMD EPYC).", "Our DFT code, r²SCAN DFPT Γ-point phonons, permittivity and Born charges with their ground state (8 atoms, 147 k-points, further k-points of its own for the field's response): 23 s on 16 vCPUs (AMD EPYC).", "pydefect, finite-size charge corrections, 33 runs: 2 to 5 s each on 4 vCPUs (AMD EPYC), summing to 87 s.", "Its runs, timed or not, include those on the perfect crystal, and the semilocal search for the defect's structures."]}}